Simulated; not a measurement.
{"formula": "Zr3CuZn3", "space_group": "Imm2", "property": "electric field gradients and quadrupole couplings", "method": {"name": "r²SCAN", "program": "dft", "known_error": "In our tests on 74 crystals, none a known magnet or with a U, 83 quadrupole couplings lay typically 10% from the measured ones, but small ones can be far off, and in four salts with nearly degenerate d orbitals Fe's Mössbauer splittings were mostly 1.6 to 3 times too large."}, "notes": ["The gradients are for atoms at rest. Vzz is the tensor's principal value of largest size. A coupling is the size of eQVzz/h, for the isotope's tabulated quadrupole moment Q (Stone, IAEA, INDC(NDS)-0833, 2021). A site's number counts its element's sites in the structure's order.", "The gradients are those of the magnetic state, whose order, uneven filling of the orbitals or slight distortion can give a site a gradient or an asymmetry that the structure's symmetry forbids. Where it makes a site's atoms differ, the largest is given. An NQR line leaves out the hyperfine field of that order, which would split it."], "caution": "The crystal's structure or ground state is in some doubt; see the notes after the results.", "values": {"sites": {"Zr1": {"Vzz_1e21_V_per_m2": -3.77, "asymmetry": 0.65, "isotope": "91Zr", "quadrupole_coupling_size_MHz": 16.1, "highest_NQR_line_MHz": 4.5}, "Zr2": {"Vzz_1e21_V_per_m2": -5.2, "asymmetry": 0.53, "isotope": "91Zr", "quadrupole_coupling_size_MHz": 22.1, "highest_NQR_line_MHz": 6.32}, "Zr3": {"Vzz_1e21_V_per_m2": -8.74, "asymmetry": 0.33, "isotope": "91Zr", "quadrupole_coupling_size_MHz": 37.2, "highest_NQR_line_MHz": 10.9}, "Cu": {"Vzz_1e21_V_per_m2": 6.05, "asymmetry": 0.04, "Vzz_axis": "along a", "isotope": "63Cu", "quadrupole_coupling_size_MHz": 32.2, "highest_NQR_line_MHz": 16.1}, "Zn1": {"Vzz_1e21_V_per_m2": 7.54, "asymmetry": 0.03, "isotope": "67Zn", "quadrupole_coupling_size_MHz": 22.2, "highest_NQR_line_MHz": 6.67}, "Zn2": {"Vzz_1e21_V_per_m2": 6.3, "asymmetry": 0.04, "isotope": "67Zn", "quadrupole_coupling_size_MHz": 18.6, "highest_NQR_line_MHz": 5.57}, "Zn3": {"Vzz_1e21_V_per_m2": 6.28, "asymmetry": 0.38, "isotope": "67Zn", "quadrupole_coupling_size_MHz": 18.5, "highest_NQR_line_MHz": 5.41}}}, "structure": {"cell": {"a": 3.244, "b": 4.208, "c": 18.181}, "sites": [["Zr", "2a", 0, 0, 0], ["Zr", "2a", 0, 0, 0.3955], ["Zr", "2b", 0, 0.5, 0.1922], ["Cu", "2b", 0, 0.5, 0.629], ["Zn", "2a", 0, 0, 0.5564], ["Zn", "2a", 0, 0, 0.836], ["Zn", "2b", 0, 0.5, 0.7616]], "relaxed_in": "r²SCAN", "starting_structure": "a calculated one from the Alexandria database"}, "ground_state": {"method": "r²SCAN", "program": "dft", "energy_above_hull_meV_per_atom": 65, "magnetic_order": "ferromagnetic"}, "notes_on_the_results": {"notes": ["By Löwdin's projections, Cu's d orbitals hold 9.69 electrons, and dxy + dx²−y² − (dxz + dyz)/2 − dz² is −0.01, with z along the axis of Vzz. These counts move charge from anions to cations, so they compare only between sites with like neighbours, and to about 0.03 electron. A positive imbalance makes Vzz more positive, but uneven p orbitals, which aren't counted, often outweigh it.", "At Zr1, Zr2, Zr3, Zn1, Zn2 and Zn3, a coarser mesh of k-points may change the gradient by up to a quarter, or by 0.04 × 10²¹ V/m² where it is small.", "The remaining notes are on the crystal's structure and ground state.", "DFT often gives a metal weak moments that the real one lacks, so this one's may not be real."]}, "run_times": {"this_property": ["r²SCAN single point with electric field gradients, 2 runs (7 atoms, spin-polarised): 87 s (1,600 k-points) and 3.0 min (3,125 k-points) on 16 vCPUs (AMD EPYC).", "r²SCAN single point (7 atoms, 675 k-points, spin-polarised): 49 s on 16 vCPUs (AMD EPYC).", "Together these used 84 vCPU-minutes."]}}